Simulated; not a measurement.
{"formula": "TmNiGa4", "space_group": "Cmcm", "property": "surface energy and work function", "of": {"face": "(0 1 0)", "terminations": ["2 Ga, with Ga at 1.04 Å beneath it as cut", "Ga, with Tm at 0.77 Å beneath it as cut"]}, "method": {"name": "r²SCAN on a slab", "program": "our DFT code", "known_error": "In our r²SCAN tests, work functions were 0.2 eV too low on average and up to 0.7 (37 faces of 16 crystals), and five elements' mean surface energies within 21% of measurement; compounds' are untested."}, "notes": ["The surface stress is rough: in our test on one face of a metal, it went from 0.8 to 1.9 N/m with the mesh and the thickness.", "The slab's two sides differ, so its energy and stress are their means, and any pair of numbers is in the order of the terminations.", "The slab is bare and stoichiometric. A learned potential (PET-OMat) chose its cut and starting positions, from which r²SCAN relaxed it, with its middle held. A reconstruction may have been missed, and no other thickness was tried.", "The remaining notes are on the crystal's structure and ground state.", "Tm is calculated as trivalent, with its 4f electrons held in the core, so their moment and levels are left out. Its PAW file is pslibrary's, regenerated with an added f projector that was set by agreement with VASP."], "structure": {"cell": {"a": 4.026, "b": 14.965, "c": 6.541}, "sites": [["Tm", "4c", 0, 0.3788, 0.25], ["Ni", "4c", 0, 0.7248, 0.25], ["Ga", "4a", 0, 0, 0], ["Ga", "4c", 0, 0.5695, 0.25], ["Ga", "8f", 0, 0.1848, 0.0516]], "relaxed_in": "r²SCAN", "starting_structure": "a calculated one from the Materials Project", "slab": {"atoms": 24, "thickness_A": 15.0, "surface_cell": {"a": 4.03, "b": 6.54, "gamma": 90.0}}}, "values": {"mean_surface_energy_J_per_m2": 1.28, "work_function_eV": [4.16, 4.43], "mean_tensile_surface_stress_averaged_over_directions_N_per_m": 1.3, "outer_atoms_move_out_from_slab_middle_A": [{"Ga": -0.2}, {"Ga": 0.13}]}, "ground_state": {"method": "r²SCAN", "program": "our DFT code", "energy_above_hull_meV_per_atom": 0, "magnetic_order_without_4f_moments": "none"}, "notes_on_the_results": {"notes": ["The cut breaks 22.8 Ga–Ga (2.79 Å) and 22.8 Tm–Ga (2.85 to 3.16 Å) bonds per nm², for the two new faces together.", "Another cut of this face gives 1.2 J/m²."]}, "run_times": {"this_property": ["The learned potential PET-OMat, first guess at the structure, which DFT may not use (12 atoms): 11 s on 4 vCPUs (AMD EPYC).", "The learned potential PET-OMat, screening and relaxations of candidate slabs, 3 runs (at most 112 atoms): from 25 s (1 face) to 6.2 min (14 faces) on 16 vCPUs (AMD EPYC), summing to 7.8 min.", "Our DFT code, r²SCAN relaxation in a fixed cell, 4 runs (cell with vacuum): from 38 s (24 atoms, 54 k-points, 5 steps) to 2.3 min (60 atoms, 20 k-points, 5 steps) on 16 vCPUs (AMD EPYC), summing to 5.1 min.", "Our DFT code, r²SCAN single point, 8 runs: from 32 s (12 atoms, 1,134 k-points) to 4.0 min (12 atoms, 1,188 k-points) on 16 vCPUs, summing to 11 min.", "Together these used 6.4 vCPU-hours.", "These runs were for 4 cuts of its faces together."]}}